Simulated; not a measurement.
{"material": "amorphous SiO₂/largely crystalline HfO₂ with an oxide layer of 75% Na and 25% In", "family": "dipole layers between amorphous silica and largely crystalline hafnia", "design": {"dopant": "In", "codopant": "Na", "share": 75}, "added_cations_1e14_per_cm2": {"In": 1.81, "Na": 5.44}, "method": "Learned potentials made this structure. NEP89 quenched the two films, and PET-MAD relaxed them, and then, with every mass set to 25 u, melted the middle of the stack at 5000 K, held it at 3200 K for 4.5 ps, cooled it to 1400 K in 9 ps and then to 100 K, and relaxed it. r²SCAN at 500 eV (PAW, Γ point, dipole correction) then relaxed it for up to 12 steps, towards 0.12 eV/Å. Atoms tagged 0 stayed where the potentials put them, and those tagged 2 moved as one body. The undoped stacks' and crystalline oxides' values were calculated beforehand in the DFT code, with the same PAW files. A threshold shift is the vacuum step of a blank, which is the same stack with a layer of HfO₂, less this stack's.", "check_against_measurements": "This method missed its check: for six elements, differences between mean shifts were 0.32 V off, where 0.25 was allowed and predicting no change gives 0.44. That supports a large change's direction, and not its size. The other quantities are unchecked. No measured shift was compared for In. No measured shift was compared for Na.", "limits": "There is no silicon channel, gate metal or fixed charge, and the layer was put at the interface by hand. The potentials have no explicit long-range electrostatics. PET-MAD's energies favour large dipoles more than r²SCAN's do, so it probably exaggerates differences between layers. The slab's free faces can set its gap. The melt's height is fixed by an assumed volume for each oxide, which the added thickness mostly repeats.", "note": "This is one small glass. Its step scatters from glass to glass by 0.6 to 1.2 V, depending on the layer, so only the mean of many is a prediction. A state's shares are as the DFT code divides it among the atoms, and another division would give other shares.", "zero_of_the_shifts": "The blank only adds HfO₂ to HfO₂, which should shift nothing, yet its vacuum step lies 0.26 ± 0.05 V from that of the stack with no layer, for an unknown cause. So the zero of these shifts is unsure by about that much, and those from the blank were mostly more negative than the measured ones.", "threshold_shift_of_all_cells_V": {"mean": -1.382, "standard_error": 0.087, "cells": 126, "mean_from_the_stack_with_no_layer": -1.115}, "r2SCAN": {"vacuum_step_hafnia_less_silica_eV": 0.234, "slab_gap_eV": 3.281, "highest_filled_state_shares": {"O": 0.94, "Si": 0.0, "Hf": 0.05, "Na": 0.02, "In": 0.0}, "lowest_empty_state_shares": {"O": 0.6, "Si": 0.13, "Hf": 0.03, "Na": 0.07, "In": 0.17}, "threshold_shift_V": -1.859, "largest_force_left_eV_per_angstrom": 0.101, "dopants": {"In": {"effective_coordination_number": 4.32, "oxygen_bond_angstrom": 2.114, "share_of_its_oxygens_on_Si": 0.67, "share_of_its_oxygens_on_Hf": 0.56}, "Na": {"effective_coordination_number": 3.88, "oxygen_bond_angstrom": 2.39, "share_of_its_oxygens_on_Si": 0.62, "share_of_its_oxygens_on_Hf": 0.48}}, "Si_O_Si_bridges": 42, "oxygens_on_one_Si": 11, "O_O_bonds": 0}, "structure_from_the_learned_potentials": {"cell_angstrom": [10.5, 10.5, 28.0], "elements": "O Si O O O O O O O O O O O Si Si Si O O Si Si O O O O Si Si O Si Si O Si O Si O O O O Si O Si Si O O O Si O O O O O Si O O O O O O O Si O Si O Si O O Si Si Si Si O O O O Hf O O O Hf O O O Hf O O Hf O O Hf Hf O O Hf O O O O Hf O O O O Hf Hf O Hf O Hf Hf O Hf O O O Hf O O Hf O O Hf O O O Hf Hf O Hf O O O O Hf Hf O O Hf O O O O O Hf O O O O O Na In Na Na Na In O O Na O Na", "tags": "10011000111011110011001000001110011011000111110101101001111000011100110012112122211122112221111112212122222121121222112122112111221221122111222111111111111111", "positions_angstrom": [[8.465, 0.179, 10.889], [8.002, 7.991, 5.927], [7.133, 3.147, 7.298], [7.817, 6.634, 9.43], [0.98, 7.91, 15.306], [8.863, 3.274, 5.39], [6.727, 7.056, 5.54], [1.797, 2.548, 8.377], [9.939, 7.402, 13.162], [3.754, 8.138, 15.358], [4.082, 0.257, 13.414], [3.029, 1.208, 6.463], [0.178, 9.681, 11.831], [6.896, 0.348, 10.562], [7.524, 4.653, 14.357], [2.33, 8.505, 14.655], [7.755, 9.486, 5.265], [6.931, 1.698, 5.041], [3.701, 7.27, 12.232], [4.664, 10.218, 12.051], [6.109, 5.636, 7.673], [7.339, 0.576, 7.402], [0.267, 2.963, 10.478], [2.779, 5.827, 8.279], [5.842, 5.8, 6.086], [6.678, 1.872, 8.168], [9.803, 2.257, 7.846], [6.895, 0.259, 5.843], [4.33, 9.493, 9.568], [2.526, 7.886, 13.129], [9.916, 8.96, 13.111], [10.271, 7.116, 8.058], [10.006, 3.238, 6.527], [3.588, 1.844, 15.341], [4.754, 6.187, 12.905], [5.298, 10.439, 5.845], [5.033, 7.137, 9.287], [5.395, 4.787, 12.095], [10.113, 4.796, 6.973], [2.876, 5.554, 6.679], [8.895, 7.682, 8.717], [6.9, 1.779, 9.758], [5.892, 5.104, 10.517], [6.014, 9.693, 9.776], [9.9, 10.048, 10.452], [7.412, 3.332, 15.302], [8.03, 8.326, 7.512], [3.12, 6.372, 10.964], [1.516, 6.285, 6.094], [4.669, 8.576, 11.909], [2.837, 0.968, 14.231], [4.183, 9.732, 8.011], [4.17, 3.756, 12.241], [0.881, 2.665, 5.878], [4.234, 6.1, 5.955], [9.468, 8.645, 9.827], [1.954, 10.124, 14.55], [3.843, 0.146, 10.686], [3.41, 6.863, 9.426], [3.01, 3.944, 6.486], [10.464, 6.344, 6.634], [6.355, 4.455, 5.271], [4.367, 0.51, 7.048], [6.881, 5.982, 15.007], [0.266, 0.519, 9.513], [6.285, 6.077, 9.238], [2.219, 2.569, 6.797], [7.271, 3.165, 5.685], [0.347, 2.146, 9.127], [3.038, 8.433, 9.622], [9.401, 7.14, 5.628], [5.075, 1.674, 7.951], [7.445, 9.896, 19.034], [9.206, 10.028, 22.531], [2.207, 9.755, 17.231], [2.105, 2.256, 17.455], [5.706, 8.565, 21.138], [9.329, 5.959, 18.752], [2.206, 0.788, 20.951], [2.207, 3.313, 21.139], [7.457, 0.822, 22.907], [0.081, 5.903, 15.002], [2.274, 7.147, 17.418], [9.808, 6.752, 16.955], [7.455, 7.446, 21.427], [3.954, 6.072, 22.898], [7.456, 6.713, 19.134], [0.251, 3.19, 17.661], [2.207, 10.03, 22.532], [3.957, 8.88, 22.958], [9.204, 0.782, 20.948], [5.74, 0.438, 18.784], [7.446, 1.954, 19.199], [9.094, 4.938, 14.031], [8.841, 4.239, 17.919], [6.719, 4.383, 12.916], [4.066, 3.022, 17.28], [3.956, 0.822, 22.902], [2.206, 8.563, 21.14], [3.907, 9.919, 19.162], [5.707, 6.039, 20.946], [2.219, 5.903, 18.904], [3.956, 2.197, 21.432], [9.206, 3.308, 21.142], [5.706, 4.782, 22.528], [7.453, 3.632, 22.957], [3.955, 7.449, 21.429], [7.455, 2.916, 17.305], [7.455, 8.88, 22.954], [3.911, 8.565, 17.631], [4.023, 1.964, 19.171], [0.458, 3.629, 22.957], [5.998, 4.238, 17.756], [5.707, 10.031, 22.531], [9.208, 8.559, 21.139], [0.454, 6.07, 22.907], [9.179, 0.364, 18.799], [3.976, 7.179, 19.355], [9.21, 6.032, 20.946], [2.192, 0.642, 18.83], [2.2, 6.037, 20.948], [3.957, 3.632, 22.957], [0.6, 4.715, 18.937], [0.554, 8.466, 17.551], [0.456, 7.443, 21.432], [5.468, 9.705, 17.137], [5.579, 5.851, 18.813], [1.952, 2.0, 13.334], [0.457, 8.879, 22.959], [7.456, 6.073, 22.899], [3.688, 4.658, 18.513], [2.206, 4.781, 22.53], [7.455, 2.195, 21.433], [0.413, 7.267, 19.296], [0.646, 4.327, 16.069], [0.457, 2.194, 21.431], [5.706, 3.314, 21.137], [0.524, 9.91, 19.102], [1.458, 5.301, 13.674], [0.399, 1.92, 19.334], [5.709, 0.788, 20.95], [9.206, 4.78, 22.531], [0.454, 0.82, 22.903], [5.717, 1.778, 17.14], [6.15, 0.38, 12.009], [9.173, 10.034, 13.931], [3.956, 4.463, 15.633], [7.42, 8.372, 17.244], [4.913, 6.268, 15.363], [10.192, 0.401, 15.6], [5.68, 0.563, 15.264], [10.244, 1.99, 12.499], [2.834, 3.839, 14.009], [9.426, 9.545, 17.193], [5.342, 7.02, 17.237], [10.498, 5.494, 11.87], [9.288, 1.769, 17.178], [2.766, 2.515, 10.885]]}, "structure_after_r2SCAN": {"cell_angstrom": [10.5, 10.5, 28.0], "elements": "O Si O O O O O O O O O O O Si Si Si O O Si Si O O O O Si Si O Si Si O Si O Si O O O O Si O Si Si O O O Si O O O O O Si O O O O O O O Si O Si O Si O O Si Si Si Si O O O O Hf O O O Hf O O O Hf O O Hf O O Hf Hf O O Hf O O O O Hf O O O O Hf Hf O Hf O Hf Hf O Hf O O O Hf O O Hf O O Hf O O O Hf Hf O Hf O O O O Hf Hf O O Hf O O O O O Hf O O O O O Na In Na Na Na In O O Na O Na", "tags": "10011000111011110011001000001110011011000111110101101001111000011100110012112122211122112221111112212122222121121222112122112111221221122111222111111111111111", "positions_angstrom": [[8.538, 0.218, 10.807], [8.002, 7.991, 5.927], [7.133, 3.147, 7.298], [7.829, 6.626, 9.416], [1.073, 7.803, 15.19], [8.863, 3.274, 5.39], [6.727, 7.056, 5.54], [1.797, 2.548, 8.377], [10.01, 7.324, 13.021], [3.86, 8.039, 15.238], [4.159, 0.137, 13.374], [3.029, 1.208, 6.463], [0.25, 9.657, 11.76], [6.955, 0.327, 10.526], [7.644, 4.535, 14.238], [2.426, 8.42, 14.573], [7.755, 9.486, 5.265], [6.931, 1.698, 5.041], [3.791, 7.198, 12.192], [4.754, 10.125, 12.014], [6.109, 5.636, 7.673], [7.339, 0.576, 7.402], [0.248, 2.873, 10.491], [2.779, 5.827, 8.279], [5.842, 5.8, 6.086], [6.678, 1.872, 8.168], [9.803, 2.257, 7.846], [6.895, 0.259, 5.843], [4.393, 9.431, 9.552], [2.604, 7.861, 13.026], [9.978, 8.877, 13.008], [10.271, 7.116, 8.058], [10.006, 3.238, 6.527], [3.67, 1.766, 15.236], [4.846, 6.119, 12.857], [5.298, 10.439, 5.845], [5.062, 7.167, 9.249], [5.449, 4.706, 12.051], [10.113, 4.796, 6.973], [2.876, 5.554, 6.679], [8.895, 7.682, 8.717], [6.902, 1.779, 9.753], [5.9, 5.08, 10.465], [6.088, 9.673, 9.713], [9.958, 10.038, 10.403], [7.545, 3.193, 15.146], [8.03, 8.326, 7.512], [3.21, 6.309, 10.926], [1.516, 6.285, 6.094], [4.777, 8.489, 11.831], [2.906, 0.877, 14.15], [4.183, 9.732, 8.011], [4.23, 3.683, 12.21], [0.881, 2.665, 5.878], [4.234, 6.1, 5.955], [9.459, 8.637, 9.824], [2.022, 10.038, 14.478], [3.925, 0.084, 10.668], [3.437, 6.848, 9.414], [3.01, 3.944, 6.486], [10.464, 6.344, 6.634], [6.355, 4.455, 5.271], [4.367, 0.51, 7.048], [7.013, 5.857, 14.908], [0.321, 0.468, 9.419], [6.298, 6.078, 9.232], [2.219, 2.569, 6.797], [7.271, 3.165, 5.685], [0.358, 2.107, 9.117], [3.055, 8.409, 9.604], [9.401, 7.14, 5.628], [5.075, 1.674, 7.951], [7.578, 9.726, 18.9], [9.338, 9.849, 22.39], [2.334, 9.601, 17.101], [2.242, 2.105, 17.345], [5.838, 8.386, 20.997], [9.462, 5.776, 18.625], [2.338, 0.609, 20.81], [2.339, 3.134, 20.999], [7.588, 0.643, 22.766], [0.192, 5.78, 14.906], [2.402, 6.977, 17.261], [9.952, 6.568, 16.816], [7.587, 7.267, 21.287], [4.086, 5.893, 22.758], [7.592, 6.531, 18.99], [0.383, 3.021, 17.513], [2.338, 9.851, 22.392], [4.089, 8.701, 22.818], [9.336, 0.603, 20.808], [5.878, 0.28, 18.65], [7.589, 1.779, 19.041], [9.213, 4.814, 13.884], [8.98, 4.071, 17.767], [6.811, 4.297, 12.803], [4.214, 2.877, 17.182], [4.088, 0.643, 22.762], [2.338, 8.384, 21.0], [4.038, 9.765, 19.03], [5.839, 5.86, 20.805], [2.357, 5.748, 18.769], [4.088, 2.018, 21.291], [9.338, 3.129, 21.002], [5.838, 4.602, 22.387], [7.585, 3.453, 22.817], [4.086, 7.27, 21.289], [7.59, 2.752, 17.152], [7.587, 8.701, 22.814], [4.039, 8.416, 17.512], [4.168, 1.805, 19.035], [0.589, 3.45, 22.817], [6.148, 4.076, 17.641], [5.839, 9.852, 22.39], [9.34, 8.38, 20.999], [0.585, 5.891, 22.767], [9.303, 0.205, 18.664], [4.1, 7.023, 19.212], [9.341, 5.853, 20.806], [2.319, 0.48, 18.698], [2.332, 5.858, 20.808], [4.089, 3.452, 22.817], [0.749, 4.545, 18.758], [0.682, 8.309, 17.439], [0.588, 7.264, 21.292], [5.601, 9.542, 17.006], [5.711, 5.694, 18.681], [2.016, 1.896, 13.246], [0.589, 8.7, 22.818], [7.587, 5.894, 22.758], [3.83, 4.505, 18.399], [2.338, 4.602, 22.39], [7.587, 2.016, 21.292], [0.546, 7.087, 19.156], [0.801, 4.133, 15.865], [0.588, 2.015, 21.291], [5.838, 3.135, 20.996], [0.654, 9.74, 18.977], [1.578, 5.268, 13.556], [0.509, 1.752, 19.178], [5.841, 0.609, 20.81], [9.338, 4.601, 22.391], [0.586, 0.641, 22.762], [5.853, 1.62, 16.991], [6.235, 0.3, 11.98], [9.22, 9.948, 13.824], [4.072, 4.358, 15.556], [7.549, 8.198, 17.09], [5.036, 6.148, 15.247], [10.326, 0.215, 15.493], [5.768, 0.377, 15.152], [10.227, 1.867, 12.556], [2.851, 3.746, 14.01], [9.553, 9.37, 17.066], [5.472, 6.872, 17.111], [10.454, 5.303, 11.852], [9.416, 1.604, 17.018], [2.752, 2.438, 10.959]]}, "run_times": ["melt and quench of 2 cells with the learned potential PET-MAD, 64 runs (158 atoms): 2,750 to 7,012 s each on 4 vCPUs (AMD EPYC, Intel Xeon).", "r²SCAN relaxation, 126 runs (158 atoms): 117 to 786 s each on 16 vCPUs (AMD EPYC, Intel Xeon).", "HSE06 single point, 4 runs (158 atoms): 365 to 646 s each on 16 vCPUs (AMD EPYC)."]}